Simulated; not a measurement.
{"formula": "Ir3Zn2Ga", "space_group": "Cmmm", "property": "Mössbauer parameters", "of": {"nucleus": "193Ir"}, "method": {"name": "r²SCAN", "program": "dft", "known_error": "These runs use's own PAW data, which differ from the ground state's."}, "notes": ["Spin–orbit coupling is left out, which can move the gradients at and beside Ir. In our tests it moved some heavy elements' by next to nothing, and Bi's in Bi₂Se₃ by over half."], "caution": "Some of these results are doubtful; see the notes after them.", "values": {"sites": {"Ir1": {"isomer_shift_mm_per_s": -1.18, "quadrupole_splitting_mm_per_s": 0.44, "Vzz_1e21_V_per_m2": 2.83, "asymmetry": 0.08, "Vzz_axis": "along b"}, "Ir2": {"isomer_shift_mm_per_s": -1.22, "quadrupole_splitting_mm_per_s": -0.34, "Vzz_1e21_V_per_m2": -2.17, "asymmetry": 0.33, "Vzz_axis": "towards a neighbouring Zn"}}, "mean_isomer_shift_mm_per_s": -1.21}, "structure": {"cell": {"a": 4.252, "b": 12.759, "c": 6.013}, "sites": [["Ir", "4k", 0, 0, 0.2502], ["Ir", "8n", 0, 0.3319, 0.2537], ["Zn", "2b", 0.5, 0, 0], ["Zn", "2c", 0.5, 0, 0.5], ["Zn", "4i", 0, 0.1668, 0], ["Ga", "4j", 0, 0.1638, 0.5]], "relaxed_in": "r²SCAN", "starting_structure": "a calculated one from the Alexandria database"}, "ground_state": {"method": "r²SCAN", "program": "dft", "energy_above_hull_meV_per_atom": 16, "magnetic_order": "none"}, "notes_on_the_results": {"notes": ["The parameters are for atoms at rest. Velocities are for the γ ray of 73 keV. The splitting has the sign of eQVzz, for the ground level's tabulated quadrupole moment Q of +751 mb (Stone, IAEA, INDC(NDS)-0833, 2021). A site's number counts its element's sites in the structure's order.", "At Ir1, a coarser mesh of k-points changes the quadrupole splitting by 0.05 mm/s.", "At Ir2, a coarser mesh of k-points changes the quadrupole splitting by 0.04 mm/s.", "By Löwdin's projections in the DFT code, Ir1's d orbitals hold 8.36 electrons, and dxy + dx²−y² − (dxz + dyz)/2 − dz² is +0.06, with z along the axis of Vzz; Ir2's d orbitals hold 8.33 electrons, and dxy + dx²−y² − (dxz + dyz)/2 − dz² is −0.05, with z along the axis of Vzz. These counts move charge from anions to cations, so they compare only between sites with like neighbours, and to about 0.03 electron. A positive imbalance makes Vzz more positive, but uneven p orbitals, which aren't counted, often outweigh it.", "The isomer shift is against Ir metal, from the density at the nucleus by a straight line that is fitted to the measured shifts of 7 sites. So few sites make the known error itself unsure, and five of them are complex ions, which we calculated in salts of our own choice."]}, "run_times": {"this_property": ["r²SCAN single point with electric field gradients (12 atoms, 1,152 k-points): 58 s on 4 vCPUs (Intel Xeon).", "r²SCAN single point with electric field gradients on a coarser k-mesh as a check (12 atoms, 540 k-points): 31 s on 4 vCPUs (Intel Xeon).", "r²SCAN single point (12 atoms, 540 k-points): 70 s on 4 vCPUs (Intel Xeon).", "Together these used 11 vCPU-minutes."]}}